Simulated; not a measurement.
{"step": "CH2C* → CHC* + H*", "face": "Co(0001)", "about": "Part of a network of reactions for the thermal atomic layer deposition of Co on itself. The slab was cut from the crystal at rev-vdW-DF2's lattice (a = 2.478, c = 4.003 Å), and is 6.0 Å thick, with its lowest 50% of atoms held. It's a magnet in rev-vdW-DF2, with up to 1.7 μB on an atom, and the learned potentials that proposed its structures take no spin. In rev-vdW-DF2's tests of this slab with Cl, CO and an adatom, a finer k-mesh than the energies' moved an energy of adsorption by up to 0.02 eV (1.2%), a wider cell (where the site was the same) by 0.01 eV (0.7%), and more held layers by 0.02 eV (0.9%), where the percentages are of those energies' mean size. r²SCAN+rVV10 makes the clean slab a stronger magnet than rev-vdW-DF2 does (1.80 μB an atom against 1.67), and can stand apart on it: counted from CH₄ and H₂, it puts a C atom 0.67 eV higher, against at most 0.13 on the pure metals without spin.", "method": "Plane-wave PAW DFT in our DFT code. rev-vdW-DF2 made the structures and vibrations, from starts that learned potentials proposed, and r²SCAN+rVV10, optB88-vdW and RPBE are single points on those structures. optB88-vdW is close kin to rev-vdW-DF2, so their agreement shows little, and RPBE has no dispersion, so it binds large fragments too weakly. A star marks what is adsorbed. Each fragment is alone in its cell on a clean face, where a film that grows is crowded and rough. Energies are electronic, with no zero-point energy unless they say so. The slab is Co64, with its lowest 32 atoms held, in a cell of 0.85 nm² by 22.5 Å, with a dipole correction. Its k-mesh is 2×2 shifted for structures and 3×3 shifted for energies, which are extrapolated from a Gaussian smearing of 0.2 eV. Each energy had a search for lower electronic states. rev-vdW-DF2's also tested for a magnet, and the other methods have spin only where it found one. Wavenumbers are with the slab held still, so by the reduced mass the stretch of a bond to one of its atoms is too low, by up to about half where that atom is much the lighter. Reactants and products are each at their lowest found, and apart, from runs that aren't among those timed here. Atoms count as bonded within 1.22 times the sum of their covalent radii plus 0.1 Å, and hollows of different stacking aren't told apart.", "search": "The learned potential PET-MAD began 18 scans and 40 guesses with the bonds half made, and refined the lowest, which it also tried at 24 other places. Another learned potential climbed from 32 copies of the lowest tops. DFT tried 2 of the lowest paths, and a lower one may exist. Moves between sites and conformers are taken to be faster than the step. One calculator jumped between all these structures, which is the likely cause of any warning on its trajectory's energy.", "known_errors": ["Against 15 barriers of small molecules on Ru, Rh, Ir and NiAl, derived from measurements (three are those of functionals that match molecular beams, one of them RPBE), the mean absolute error was 0.41 eV (46% of the mean size) in rev-vdW-DF2, 0.50 (55%) in r²SCAN+rVV10, 0.35 (39%) in optB88-vdW and 0.16 (18%) in RPBE. On average rev-vdW-DF2 put the 7 from the gas 0.56 eV (77%) too low, the 5 splittings on the surface 0.29 eV (31%) too low and the 3 recombinations 0.28 eV (22%) too high. In rev-vdW-DF2, 29 differences between them of over 0.2 eV (0.87 on average) were 58% off, and 86% had the right sign. So rev-vdW-DF2 missed our pass mark (0.2 eV and 25%, with differences under 50% off and 85% right in sign). RPBE met it. Trends between faces are barely tested. No measured case had a halogen, a precursor or a large ligand, or was on Mo or a silicide.", "A random 162 steps were searched again on PET-MAD alone, about three times as hard and from another seed. In rev-vdW-DF2 its top was over 0.1 eV lower (about 14% of a typical barrier) in 24, and that much higher in 11. Only 10 of the lower ones were converged saddles that lead to the products, and those were at most 0.5 eV lower.", "As a test of the program alone, VASP made r²SCAN+rVV10 single points on the same structures for 1099 steps of smaller fragments without spin. Its barriers differed from our DFT code's by a mean 0.004 eV (0.6% of their mean size), and by at most 0.03."], "outcome": "The top is a saddle that was converged on DFT's forces, with a negative curvature along its mode. DFT relaxations from its two sides gave the structures before and after it. Those could stop at 0.05 eV/Å, so either may be a shelf and no true minimum.", "top_above_the_reactants_eV": {"rev-vdW-DF2": 0.66, "r²SCAN+rVV10": 0.54, "optB88-vdW": 0.79, "RPBE": 0.85, "range": "0.31 eV, 44% of their mean size (0.25 eV without RPBE)"}, "reaction_energy_eV": {"rev-vdW-DF2": -0.21, "r²SCAN+rVV10": -0.42, "optB88-vdW": -0.1, "RPBE": -0.03, "range": "0.39 eV, 205% of their mean size (0.32 eV without RPBE)", "signs": "too near zero to tell"}, "rates": {"about": "By transition-state theory, at kT/h over the highest in free energy of the top and the two sides, with no tunnelling, diffusion or count of equivalent paths. Where two fragments meet, a constant is per site, and is to be multiplied by both coverages. The adsorbate's atoms vibrate harmonically on a rigid slab, with imaginary modes and those under 50 cm⁻¹ raised to that, which understates the entropy of what is loosely bound.", "°C": [200, 300, 400], "forward": {"rev-vdW-DF2_zero_point_change_to_the_top_eV": -0.16, "rev-vdW-DF2_prefactor_over_the_top_at_300_°C_per_s": "4.7e+12", "log10_rate_constant_per_s": {"rev-vdW-DF2": [7.3, 8.3, 9.0], "r²SCAN+rVV10": [8.5, 9.3, 9.8], "optB88-vdW": [5.9, 7.1, 8.0], "RPBE": [5.3, 6.6, 7.5], "range": [3.2, 2.7, 2.3], "range_without_RPBE": [2.6, 2.2, 1.8]}}, "backward": {"rev-vdW-DF2_zero_point_change_to_the_top_eV": -0.03, "rev-vdW-DF2_prefactor_over_the_top_at_300_°C_per_s": "1.0e+13", "log10_rate_constant_per_s": {"rev-vdW-DF2": [4.0, 5.7, 6.8], "r²SCAN+rVV10": [3.1, 4.8, 6.1], "optB88-vdW": [3.8, 5.5, 6.6], "RPBE": [3.9, 5.6, 6.7], "range": [0.9, 0.9, 0.7], "range_without_RPBE": [0.9, 0.9, 0.7]}}}, "in_rev-vdW-DF2": {"apart": {"CH2C*": "C to 3 Co; C to 1 Co", "CHC*": "C to 3 Co (×2)", "H*": "H to 3 Co"}, "along_the_path": {"before": {"eV_against_the_top_on_the_structures_mesh": -0.63, "parting_C2–H3_Å": 1.09, "bonded": "C to 3 Co; C to 1 Co"}, "top": {"eV_against_the_top_on_the_structures_mesh": 0.0, "parting_C2–H3_Å": 1.37, "bonded": "C to 3 Co (×2); H to 1 Co"}, "after": {"eV_against_the_top_on_the_structures_mesh": -0.71, "parting_C2–H3_Å": 2.73, "bonded": "C to 3 Co (×2); H to 3 Co"}}, "at_the_top": {"bonds_to_the_slab_Å": {"C1–Co(s)": [1.8, 1.91, 1.95], "C2–Co(s)": [2.08, 2.13, 2.23], "H3–Co(s)": [1.72]}, "own_bonds_Å": {"C1–C2": 1.39, "C2–H3": 1.37, "C2–H4": 1.09}, "bader_charge_e": -0.8, "bader_charges_e": {"C1": -0.52, "C2": -0.33, "H3": -0.06, "H4": 0.11}, "work_function_eV": {"clean": 5.21, "with_it": 4.84}, "d_band_centre_of_the_bonded_atoms_when_clean_eV": -1.39, "moment_of_the_cell_μB": {"clean": 106.89, "with_it": 104.69}, "largest_move_of_a_slab_atom_Å": 0.12, "wavenumbers_cm-1": "539i 244 283 378 448 497 787 797 1032 1266 1390 3044", "structure_Å": "C1 0.00 0.00 1.18; C2 -1.15 0.66 1.60; H3 -1.18 1.99 1.25; H4 -1.54 0.71 2.62; Co(s) -1.37 -0.69 0.03; Co(s) 1.25 -0.67 0.06; Co(s) 0.00 1.60 0.07; Co(s) -2.53 1.49 0.07"}}, "run_times": ["a search for a fragment's poses with the learned potential PET-MAD (68 atoms): 137 s on 16 vCPUs (AMD EPYC).", "a search for a step's saddles with the learned potential PET-MAD (68 atoms): 1,008 s on 16 vCPUs (Intel Xeon).", "rev-vdW-DF2 search for a saddle and its ends in our DFT code, with the learned potential PET-MAD choosing the steps (68 atoms): 3,207 s on 16 vCPUs (Intel Xeon).", "rev-vdW-DF2 relaxation of a slab in our DFT code (64 atoms): 82 s on 16 vCPUs (Intel Xeon).", "rev-vdW-DF2 single point on a slab in our DFT code, with a search for lower electronic states, 3 runs (64 to 68 atoms): 138 to 294 s each on 16 vCPUs (AMD EPYC, Intel Xeon).", "r²SCAN+rVV10 single point on a slab in our DFT code, with a search for lower electronic states, 2 runs (64 to 68 atoms): 241 to 387 s each on 16 vCPUs (AMD EPYC).", "optB88-vdW single point on a slab in our DFT code, with a search for lower electronic states, 2 runs (64 to 68 atoms): 175 to 277 s each on 16 vCPUs (AMD EPYC, Intel Xeon).", "RPBE single point on a slab in our DFT code, with a search for lower electronic states, 2 runs (64 to 68 atoms): 124 to 284 s each on 16 vCPUs (AMD EPYC, Intel Xeon).", "searches for saddles and their ends with a learned potential, and not DFT (68 atoms): 13 s on one shared H100.", "rev-vdW-DF2 force constants of an adsorbate by finite differences in our DFT code (68 atoms): 425 s on 16 vCPUs (AMD EPYC)."]}